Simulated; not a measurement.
{"formula": "Cs2Cd3Te4", "space_group": "Ibam", "property": "an insulator's quasiparticle gap, as photoemission measures it", "method": {"name": "G₀W₀, starting from the crystal as relaxed in r²SCAN+rVV10", "program": "dft", "settings": {"start": "HSE06"}, "as_run": ["G₀W₀ from HSE06, by the DFT code, on the structure that r²SCAN+rVV10 relaxed in the DFT code, with the screening's full dependence on frequency and without spin–orbit coupling or phonons."], "by_quantity": ["band gap, least direct gap: G₀W₀ from HSE06"], "in_general": "One step of many-body perturbation theory corrects a starting functional's band edges for screened exchange and correlation. Excitons, phonons and spin–orbit coupling, which usually lower absorption edges, are left out. Started from r²SCAN it averaged 0.1 eV above 24 simple solids' measured gaps, and started from HSE06 0.3, scattering by 0.2. From r²SCAN, shallow filled d levels left gaps too narrow, by 1.4 eV in CuCl and 0.5 in ZnO, probably partly because our basis is incomplete. The DFT code calculates the quasiparticle levels. Our own scripts extrapolate them in plane waves and k-points, interpolate the corrections onto the crystal's denser bands, and for heavy atoms may estimate spin–orbit coupling from its effect in r²SCAN."}, "notes": ["G₀W₀ from HSE06, by the DFT code, on the structure that r²SCAN+rVV10 relaxed in the DFT code, with the screening's full dependence on frequency and without spin–orbit coupling or phonons."], "values": {"band_gap_by_G₀W₀_from_HSE06_in_eV": 3.08, "least_direct_gap_by_G₀W₀_from_HSE06_in_eV": 3.08, "excess_of_the_least_direct_gap_over_the_band_gap_by_G₀W₀_from_HSE06_in_eV": 0}, "structure": {"cell": {"a": 6.716, "b": 13.124, "c": 15.493}, "sites": [["Cs", "8j", 0.2309, 0.3779, 0], ["Cd", "4a", 0, 0, 0.25], ["Cd", "8g", 0, 0.2719, 0.25], ["Te", "16k", 0.2267, 0.8699, 0.3595]], "relaxed_in": "r²SCAN+rVV10", "starting_structure": "a measured one from the Crystallography Open Database"}, "notes_on_the_results": {"notes": ["Band gap by G₀W₀: 3.08 eV, direct, at Γ.", "In HSE06, G₀W₀'s two edge states lie 2.50 eV apart. With bare exact exchange in place of HSE06's exchange and correlation they would lie 7.7 eV apart, so screening takes back 4.6 eV. The quasiparticles' weights Z are 0.79 at the top and 0.82 at the bottom.", "Convergence: 9 k-points, with the screening and the empty bands cut off at 100 eV, give an unconverged 2.98 eV. Extrapolating the mesh, from 3 and 9 points, changes that by +0.03 eV. Extrapolating the basis, by runs with harder PAW files and cutoffs of up to 260 eV on a coarser mesh, from r²SCAN, and by a remainder that is fitted to higher cutoffs in small cells, changes it by +0.08 eV. The numerical error is about ±0.06 eV, mostly from the basis.", "Spin–orbit coupling narrows r²SCAN's gap by 0.22 eV."], "on_the_method": {"caveats": ["The numerical error is about ±0.06 eV, mostly from the basis."], "uncertainty_of_the_calculation": {"band gap": "0.06 eV"}}}, "run_times": {"this_calculation": ["G₀W₀@HSE06 quasiparticle energies with their ground state (18 atoms, 3 k-points, 1,692 bands, 100 eV screening cutoff): 50 s on 16 vCPUs (Intel Xeon).", "G₀W₀@HSE06 quasiparticle energies with their ground state (18 atoms, 9 k-points, 1,692 bands, 100 eV screening cutoff): 62 s on 60 vCPUs (AMD EPYC).", "G₀W₀@r²SCAN quasiparticle energies with their ground state, 2 runs (18 atoms, 1 k-point): 35 s (1,692 bands, 100 eV screening cutoff) and 1.7 min (1,810 bands, 105 eV screening cutoff) on 4 vCPUs (AMD EPYC).", "G₀W₀@r²SCAN quasiparticle energies with their ground state (18 atoms, 1 k-point, 3,428 bands, 165 eV screening cutoff): 2.1 min on 16 vCPUs (Intel Xeon).", "G₀W₀@r²SCAN quasiparticle energies with their ground state (18 atoms, 1 k-point, 6,642 bands, 260 eV screening cutoff): 3.9 min on 60 vCPUs (AMD EPYC).", "r²SCAN+rVV10 single point with band energies (18 atoms, 24 k-points, bands at 3 k-points): 16 s on 4 vCPUs (Intel Xeon).", "r²SCAN single point, 2 runs (18 atoms): 29 s (24 k-points) and 46 s (72 k-points) on 4 vCPUs (Intel Xeon).", "r²SCAN single point with band energies (18 atoms, 24 k-points, bands at 29 k-points): 10 s on 16 vCPUs (AMD EPYC).", "r²SCAN single point with band energies (18 atoms, 24 k-points, bands at 4 k-points): 19 s on 4 vCPUs (Intel Xeon).", "r²SCAN+SOC single point with band energies (18 atoms, 24 k-points, with a search for the band edges over many further k-points): 28 s on 16 vCPUs (AMD EPYC).", "Together these used 6.2 vCPU-hours."]}}